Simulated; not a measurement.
{"material": "amorphous Si₅₄H₄₆ at 1.951 g/cm³", "nominal_atomic_percent": {"H": 46.0, "Si": 54.0}, "how_its_cells_were_made": "Learned potentials (NEPs) cooled 6 melts of about 148 atoms (starting temperature 2000 to 2200 K) at 4.4 to 19 K/ps, at the stated density. Of several coolings of each, the amorphous one of lowest energy was annealed by the learned potential PET-MAD. The amorphous ones were 6 from NEP89. VASP, in r²SCAN+rVV10 without spin, then relaxed each glass's atoms at 0 K. Springs hindered gas molecules from forming while it was hot. The density is an input. So fast a quench leaves far more dangling bonds than a real film has, and the composition may really crystallise or unmix.", "cell": "Number 5 of 6. One cell's values scatter about the glass's.", "atoms_in_the_cell": {"H": 68, "Si": 80}, "structure": {"method": "A learned potential's quench, last relaxed in r²SCAN+rVV10 by our DFT code.", "cubic_cell_side_angstrom": 12.537, "positions_angstrom": {"H": [[1.53, 8.16, 6.38], [0.34, 12.09, 1.48], [3.29, 0.52, 4.91], [3.0, 6.86, 2.82], [4.69, 12.15, 2.93], [10.06, 2.18, 7.93], [9.43, 11.44, 12.37], [4.65, 6.47, 4.44], [11.04, 11.03, 10.2], [2.93, 4.62, 5.87], [2.93, 9.33, 5.22], [9.31, 6.11, 0.13], [11.15, 9.77, 12.48], [10.56, 5.84, 9.67], [1.27, 10.49, 6.42], [1.01, 1.41, 5.66], [2.07, 3.19, 11.35], [0.74, 9.36, 8.6], [0.75, 5.9, 6.14], [2.1, 11.43, 4.76], [4.12, 2.68, 0.33], [1.53, 7.78, 11.73], [11.83, 10.78, 7.66], [2.34, 0.12, 2.75], [2.81, 4.61, 1.87], [2.7, 2.24, 2.35], [12.16, 7.67, 7.7], [8.83, 5.46, 2.68], [1.68, 7.14, 8.89], [11.79, 3.99, 9.68], [3.49, 5.17, 10.06], [12.15, 3.26, 11.93], [5.66, 1.64, 3.0], [0.05, 5.33, 3.62], [11.85, 1.3, 2.39], [5.41, 12.14, 6.08], [1.12, 6.17, 1.18], [5.01, 3.47, 2.07], [0.56, 1.15, 12.36], [10.34, 8.27, 8.89], [10.83, 12.17, 3.07], [9.15, 8.21, 0.4], [9.71, 3.7, 6.57], [4.17, 1.32, 6.99], [8.02, 2.32, 7.79], [0.35, 3.62, 5.25], [9.7, 4.33, 4.44], [10.16, 12.09, 6.3], [1.35, 0.24, 7.58], [12.06, 6.6, 11.93], [11.12, 6.54, 5.43], [11.48, 4.52, 7.36], [2.51, 5.57, 11.7], [1.93, 2.72, 7.05], [3.29, 7.18, 6.47], [3.29, 11.53, 6.91], [0.15, 12.44, 9.9], [12.17, 7.53, 10.11], [4.61, 1.77, 8.82], [10.6, 12.45, 8.35], [6.17, 0.78, 7.56], [2.56, 6.61, 4.73], [0.22, 12.51, 3.78], [9.31, 9.61, 10.99], [11.28, 1.14, 4.82], [11.32, 1.63, 10.81], [0.77, 9.44, 12.01], [2.65, 12.44, 0.9]], "Si": [[10.43, 10.74, 2.98], [5.7, 10.1, 8.6], [3.08, 11.35, 12.52], [4.11, 7.05, 7.69], [1.05, 9.7, 2.42], [12.4, 12.39, 0.1], [8.44, 0.37, 2.15], [4.64, 0.04, 11.31], [6.03, 4.48, 2.43], [5.97, 4.18, 4.71], [11.48, 2.72, 2.53], [7.25, 8.38, 8.49], [1.13, 10.75, 11.43], [5.61, 7.59, 4.65], [4.71, 10.66, 2.94], [1.89, 3.71, 8.15], [7.27, 1.69, 0.66], [8.05, 3.62, 1.74], [8.12, 12.52, 9.9], [7.81, 6.9, 10.2], [5.78, 6.39, 1.21], [12.4, 4.69, 8.52], [10.05, 0.17, 0.35], [3.67, 7.33, 1.58], [0.21, 6.96, 8.87], [0.44, 3.9, 3.79], [11.09, 7.4, 2.23], [8.42, 1.29, 4.29], [3.75, 4.96, 8.61], [9.63, 6.67, 5.48], [8.13, 10.79, 2.92], [6.33, 9.41, 12.0], [2.72, 6.99, 12.09], [12.42, 10.99, 6.31], [8.52, 3.68, 10.68], [7.74, 10.42, 5.23], [2.5, 11.97, 8.08], [9.0, 4.95, 6.93], [6.17, 3.78, 10.57], [9.46, 3.16, 3.55], [3.55, 0.88, 9.51], [11.3, 1.37, 7.9], [1.44, 11.73, 3.47], [1.93, 2.43, 10.07], [3.21, 9.62, 1.56], [8.73, 12.38, 6.03], [7.61, 0.89, 7.82], [4.65, 7.87, 11.09], [12.25, 0.74, 5.87], [9.39, 8.93, 5.95], [9.28, 4.63, 0.08], [12.45, 1.37, 9.88], [3.83, 8.85, 9.15], [6.5, 9.76, 1.77], [11.44, 3.89, 0.53], [4.37, 9.52, 4.91], [8.81, 1.52, 11.44], [6.28, 7.09, 6.83], [3.71, 3.76, 4.94], [6.95, 7.71, 2.72], [6.16, 1.87, 4.39], [5.7, 10.71, 6.34], [6.02, 5.99, 11.39], [1.81, 10.13, 9.28], [6.31, 11.23, 10.53], [9.9, 11.23, 9.27], [8.48, 8.54, 11.65], [9.42, 9.21, 8.21], [5.28, 2.13, 12.11], [5.54, 3.52, 8.33], [9.05, 6.83, 3.21], [6.73, 4.83, 6.81], [12.23, 6.03, 0.76], [2.57, 3.6, 2.94], [11.26, 9.67, 4.84], [9.23, 5.34, 9.22], [11.5, 9.51, 1.36], [4.15, 1.55, 5.54], [1.33, 7.06, 5.42], [0.06, 8.1, 3.84]]}}, "density": {"method": "It's an input.", "g_per_cm3": 1.95}, "pressure": {"method": "The static pressure at that density, in r²SCAN+rVV10 by our DFT code.", "known_error": "It was within 1.5 GPa of VASP's in 19 films. It depends on the quench, and isn't a prediction of a deposited film's stress.", "gpa": 5.2}, "thermal_conductivity": {"method": "Calculated by the harmonic theory of Allen and Feldman, in r²SCAN+rVV10 without spin, by our plane-wave PAW DFT code. That relaxed the cell's atoms again at its volume, to 0.003 eV/Å, and found its force constants by perturbation theory, at 500 eV and the k-point (¼, ¼, ¼). They were interpolated to 4×4×4 wavevectors. The long-ranged forces of the Born charges are left out in this cell, where the filled and empty levels at that k-point, which may be a defect's, lie within 0.5 eV, and the levels there are smeared by 0.05 eV. A mode's diffusivity sums its couplings to the others by the heat flux, and we gave that sum's delta function a Gaussian's standard deviation of 1.1 meV, which is four spacings of the lower half of the modes. The modes have Bose–Einstein statistics, and the structure is frozen at every temperature. Anharmonicity, the long free paths of sound waves, any electrons' heat and a film's interfaces are left out.", "known_error": "It failed its check, and can read far too low. For 17 films of silicon nitride, silicon and carbon at room temperature, it gave a median 0.7 of the measured value, and 0.4 to 1.0 for eight in ten. It told them apart no better than one constant does. Hydrogenated silicon came out at a third of the measured value, and a bulk diamond-like carbon at under a tenth. Three carbon films read 0.8 to 1.5 at room temperature, and 0.4 to 0.9 at 100 K.", "at_300_k_w_per_m_k": 0.508, "along_x_y_and_z_at_300_k_w_per_m_k": [0.511, 0.483, 0.531], "by_temperature_w_per_m_k": {"100 K": 0.317, "150 K": 0.395, "200 K": 0.447, "250 K": 0.483, "300 K": 0.508, "400 K": 0.539, "500 K": 0.557, "600 K": 0.567}}, "run_times": ["r²SCAN+rVV10 relaxation, perturbation theory and Allen–Feldman sums in our DFT code (148 atoms): 2,118 s on 16 vCPUs (AMD EPYC)."]}